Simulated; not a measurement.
{"formula": "Sr3Ag2Bi4", "space_group": "C2/m", "property": "electric field gradients and quadrupole couplings", "method": {"name": "r²SCAN+rVV10", "program": "dft", "known_error": "In our tests on 74 crystals, 83 quadrupole couplings of various elements lay typically 10% from the measured ones, and within 25% four times in five, though small ones can be far off."}, "notes": ["The gradients are for atoms at rest. Vzz is the tensor's principal value of largest size. A coupling is the size of eQVzz/h, for the isotope's tabulated quadrupole moment Q (Stone, IAEA, INDC(NDS)-0833, 2021, and for Bi arXiv:2503.19488). A site's number counts its element's sites in the structure's order. The gradients are calculated with harder PAW data than usual, which can change the gradients at elements other than Bi by about a tenth.", "Spin–orbit coupling is left out, which can move the gradients at and beside Bi. In our tests it moved some heavy elements' by next to nothing, and Bi's in Bi₂Se₃ by over half."], "caution": "Some of these results are doubtful; see the notes after them.", "structure": {"cell": {"a": 12.883, "b": 4.785, "c": 9.503, "beta": 107.19}, "sites": [["Sr", "2a", 0, 0, 0], ["Sr", "4i", 0.3753, 0, 0.3096], ["Ag", "4i", 0.2891, 0, 0.6044], ["Bi", "4i", 0.0797, 0, 0.3755], ["Bi", "4i", 0.2941, 0, 0.9161]], "relaxed_in": "r²SCAN+rVV10", "starting_structure": "a calculated one from the Alexandria database"}, "values": {"sites": {"Sr1": {"Vzz_1e21_V_per_m2": -3.32, "asymmetry": 0.35, "isotope": "87Sr", "quadrupole_coupling_size_MHz": 24.5, "highest_NQR_line_MHz": 4.04}, "Sr2": {"Vzz_1e21_V_per_m2": -0.89, "asymmetry": 0.49, "isotope": "87Sr", "quadrupole_coupling_size_MHz": 6.55, "highest_NQR_line_MHz": 1.07}, "Ag": {"Vzz_1e21_V_per_m2": 6.52, "asymmetry": 0.0}, "Bi1": {"Vzz_1e21_V_per_m2": 33.7, "asymmetry": 0.19, "Vzz_axis": "at 62° to its shortest bond (to Ag)", "isotope": "209Bi", "quadrupole_coupling_size_MHz": 344, "highest_NQR_line_MHz": 57.1}, "Bi2": {"Vzz_1e21_V_per_m2": -82.7, "asymmetry": 0.28, "Vzz_axis": "at 62° to its shortest bond (to Ag)", "isotope": "209Bi", "quadrupole_coupling_size_MHz": 844, "highest_NQR_line_MHz": 140}}}, "ground_state": {"method": "r²SCAN+rVV10", "program": "dft", "energy_above_hull_meV_per_atom": 72, "magnetic_order": "none"}, "notes_on_the_results": {"notes": ["By Löwdin's projections, Bi1's p orbital along the axis of Vzz holds 1.17 electrons, and the two across it 1.34 each on average; Bi2's p orbital along the axis of Vzz holds 1.44 electrons, and the two across it 1.06 each on average. These counts move charge from anions to cations, so they compare only between sites with like neighbours, and to about 0.03 electron. In our tests such counts followed large changes of a gradient, but not always those of about 10%.", "At Sr1, Sr2 and Ag, a coarser mesh of k-points may change the gradient by up to a quarter, or by 0.04 × 10²¹ V/m² where it is small.", "The remaining notes are on the crystal's structure and ground state.", "The ground state's bands, in r²SCAN+rVV10, touch or overlap only slightly, and that functional can close a real gap."]}, "run_times": {"this_property": ["r²SCAN+rVV10 single point with electric field gradients, 2 runs (9 atoms, 800 eV cutoff): 69 s (768 k-points) and 2.6 min (1,600 k-points) on 16 vCPUs.", "r²SCAN+rVV10 single point (9 atoms, 384 k-points): 12 s on 16 vCPUs (AMD EPYC).", "Together these used 63 vCPU-minutes."]}}